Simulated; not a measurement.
{"formula": "C22H32N12O10Zn", "space_group": "P-1", "property": "electric field gradients and quadrupole couplings", "method": {"name": "r²SCAN+rVV10", "program": "dft", "known_error": "In our tests on 74 crystals, 83 quadrupole couplings of various elements lay typically 10% from the measured ones, and within 25% four times in five, though small ones can be far off."}, "notes": ["The gradients are for atoms at rest. Vzz is the tensor's principal value of largest size. A coupling is the size of eQVzz/h, for the isotope's tabulated quadrupole moment Q (Stone, IAEA, INDC(NDS)-0833, 2021). A site's number counts its element's sites in the structure's order.", "Our tests had no ²H, and no ¹⁴N in a molecule. Where water or a CH₃, NH₃ or NH₄ group turns, a measured coupling is an average, and can be far smaller.", "The remaining notes are on the crystal's structure and ground state.", "In a crystal of molecules, the gap in r²SCAN+rVV10 was typically 35 to 45% narrower than by G₀W₀ in our tests."], "caution": "Some of these results are doubtful; see the notes after them.", "structure": {"cell": {"a": 8.368, "b": 8.742, "c": 10.787, "alpha": 110.33, "beta": 107.41, "gamma": 102.51}, "sites": [["Zn", "1a", 0, 0, 0], ["C", "2i", 0.0679, 0.2839, 0.4528], ["C", "2i", 0.1149, 0.4951, 0.887], ["C", "2i", 0.1831, 0.1688, 0.6241], ["C", "2i", 0.2556, 0.4598, 0.9639], ["C", "2i", 0.289, 0.6401, 0.8068], ["C", "2i", 0.3325, 0.1309, 0.6933], ["C", "2i", 0.3311, 0.7339, 0.4481], ["C", "2i", 0.362, 0.2633, 0.4976], ["C", "2i", 0.4226, 0.5168, 0.9599], ["C", "2i", 0.4362, 0.6067, 0.876], ["C", "2i", 0.4866, 0.1641, 0.6684], ["O", "2i", 0.0426, 0.1485, 0.6419], ["O", "2i", 0.072, 0.9245, 0.1674], ["O", "2i", 0.1219, 0.2662, 0.1551], ["O", "2i", 0.2405, 0.011, 0.9877], ["O", "2i", 0.3695, 0.3161, 0.4073], ["N", "2i", 0.1294, 0.5858, 0.8113], ["N", "2i", 0.2107, 0.2367, 0.5289], ["N", "2i", 0.3596, 0.0626, 0.7895], ["N", "2i", 0.396, 0.8827, 0.2522], ["N", "2i", 0.4787, 0.9441, 0.1799], ["N", "2i", 0.5036, 0.2299, 0.5734], ["H", "2i", -0.017, 0.4478, 0.8858], ["H", "2i", 0.0062, 0.8141, 0.6597], ["H", "2i", 0.0213, 0.7091, 0.4919], ["H", "2i", 0.0074, 0.898, 0.2238], ["H", "2i", 0.0311, 0.3124, 0.1789], ["H", "2i", 0.1263, 0.41, 0.4563], ["H", "2i", 0.1858, 0.9049, 0.2021], ["H", "2i", 0.2065, 0.2775, 0.2462], ["H", "2i", 0.2307, 0.3869, 0.0236], ["H", "2i", 0.2633, 0.8195, 0.4235], ["H", "2i", 0.2756, 0.0272, 0.912], ["H", "2i", 0.2432, 0.5981, 0.3762], ["H", "2i", 0.3002, 0.7162, 0.7468], ["H", "2i", 0.3364, 0.9904, 0.0524], ["H", "2i", 0.3649, 0.7577, 0.5603], ["H", "2i", 0.4396, 0.3443, 0.1332]], "relaxed_in": "r²SCAN+rVV10", "starting_structure": "a measured one from the Crystallography Open Database"}, "values": {"sites": {"Zn": {"Vzz_1e21_V_per_m2": 2.02, "asymmetry": 0.55, "isotope": "67Zn", "quadrupole_coupling_size_MHz": 5.97, "highest_NQR_line_MHz": 1.7}, "C1": {"Vzz_1e21_V_per_m2": 3.77, "asymmetry": 0.15}, "C2": {"Vzz_1e21_V_per_m2": 3.06, "asymmetry": 0.59}, "C3": {"Vzz_1e21_V_per_m2": 2.83, "asymmetry": 0.95}, "C4": {"Vzz_1e21_V_per_m2": 3.13, "asymmetry": 0.14}, "C5": {"Vzz_1e21_V_per_m2": 2.92, "asymmetry": 0.64}, "C6": {"Vzz_1e21_V_per_m2": 0.84, "asymmetry": 0.89}, "C7": {"Vzz_1e21_V_per_m2": 3.87, "asymmetry": 0.1}, "C8": {"Vzz_1e21_V_per_m2": -1.7, "asymmetry": 1.0}, "C9": {"Vzz_1e21_V_per_m2": 3.3, "asymmetry": 0.37}, "C10": {"Vzz_1e21_V_per_m2": 3.0, "asymmetry": 0.1}, "C11": {"Vzz_1e21_V_per_m2": -1.95, "asymmetry": 0.17}, "O1": {"Vzz_1e21_V_per_m2": -13.4, "asymmetry": 0.48, "isotope": "17O", "quadrupole_coupling_size_MHz": 8.28, "highest_NQR_line_MHz": 2.38}, "O2": {"Vzz_1e21_V_per_m2": -14.5, "asymmetry": 0.6, "isotope": "17O", "quadrupole_coupling_size_MHz": 8.97, "highest_NQR_line_MHz": 2.54}, "O3": {"Vzz_1e21_V_per_m2": -11.8, "asymmetry": 0.84, "isotope": "17O", "quadrupole_coupling_size_MHz": 7.29, "highest_NQR_line_MHz": 1.98}, "O4": {"Vzz_1e21_V_per_m2": -14.2, "asymmetry": 0.57, "isotope": "17O", "quadrupole_coupling_size_MHz": 8.79, "highest_NQR_line_MHz": 2.5}, "O5": {"Vzz_1e21_V_per_m2": -13.2, "asymmetry": 0.62, "isotope": "17O", "quadrupole_coupling_size_MHz": 8.16, "highest_NQR_line_MHz": 2.3}, "N1": {"Vzz_1e21_V_per_m2": -8.67, "asymmetry": 0.28, "Vzz_axis": "at 58° to its shortest bond (to C)", "isotope": "14N", "quadrupole_coupling_size_MHz": 4.29, "highest_NQR_line_MHz": 3.52}, "N2": {"Vzz_1e21_V_per_m2": -7.68, "asymmetry": 0.13, "Vzz_axis": "at 90° to its shortest bond (to C)", "isotope": "14N", "quadrupole_coupling_size_MHz": 3.8, "highest_NQR_line_MHz": 2.97}, "N3": {"Vzz_1e21_V_per_m2": -7.85, "asymmetry": 0.45, "Vzz_axis": "at 63° to its shortest bond (to N)", "isotope": "14N", "quadrupole_coupling_size_MHz": 3.88, "highest_NQR_line_MHz": 3.35}, "N4": {"Vzz_1e21_V_per_m2": -6.94, "asymmetry": 0.91, "Vzz_axis": "at 41° to its shortest bond (to C)", "isotope": "14N", "quadrupole_coupling_size_MHz": 3.43, "highest_NQR_line_MHz": 3.36}, "N5": {"Vzz_1e21_V_per_m2": -7.98, "asymmetry": 0.79, "Vzz_axis": "at 54° to its shortest bond (to N)", "isotope": "14N", "quadrupole_coupling_size_MHz": 3.94, "highest_NQR_line_MHz": 3.73}, "N6": {"Vzz_1e21_V_per_m2": -8.47, "asymmetry": 0.05, "Vzz_axis": "at 90° to its shortest bond (to C)", "isotope": "14N", "quadrupole_coupling_size_MHz": 4.18, "highest_NQR_line_MHz": 3.19}, "H1": {"Vzz_1e21_V_per_m2": 2.79, "asymmetry": 0.07, "isotope": "2H", "quadrupole_coupling_size_MHz": 0.193, "highest_NQR_line_MHz": 0.148}, "H2": {"Vzz_1e21_V_per_m2": 2.74, "asymmetry": 0.07, "isotope": "2H", "quadrupole_coupling_size_MHz": 0.189, "highest_NQR_line_MHz": 0.145}, "H3": {"Vzz_1e21_V_per_m2": 2.81, "asymmetry": 0.07, "isotope": "2H", "quadrupole_coupling_size_MHz": 0.194, "highest_NQR_line_MHz": 0.149}, "H4": {"Vzz_1e21_V_per_m2": 3.49, "asymmetry": 0.14, "isotope": "2H", "quadrupole_coupling_size_MHz": 0.241, "highest_NQR_line_MHz": 0.189}, "H5": {"Vzz_1e21_V_per_m2": 2.97, "asymmetry": 0.12, "isotope": "2H", "quadrupole_coupling_size_MHz": 0.205, "highest_NQR_line_MHz": 0.16}, "H6": {"Vzz_1e21_V_per_m2": 2.81, "asymmetry": 0.07, "isotope": "2H", "quadrupole_coupling_size_MHz": 0.194, "highest_NQR_line_MHz": 0.149}, "H7": {"Vzz_1e21_V_per_m2": 3.01, "asymmetry": 0.18, "isotope": "2H", "quadrupole_coupling_size_MHz": 0.208, "highest_NQR_line_MHz": 0.166}, "H8": {"Vzz_1e21_V_per_m2": 3.38, "asymmetry": 0.11, "isotope": "2H", "quadrupole_coupling_size_MHz": 0.234, "highest_NQR_line_MHz": 0.182}, "H9": {"Vzz_1e21_V_per_m2": 2.71, "asymmetry": 0.07, "isotope": "2H", "quadrupole_coupling_size_MHz": 0.188, "highest_NQR_line_MHz": 0.144}, "H10": {"Vzz_1e21_V_per_m2": 2.73, "asymmetry": 0.08, "isotope": "2H", "quadrupole_coupling_size_MHz": 0.189, "highest_NQR_line_MHz": 0.145}, "H11": {"Vzz_1e21_V_per_m2": 3.02, "asymmetry": 0.17, "isotope": "2H", "quadrupole_coupling_size_MHz": 0.209, "highest_NQR_line_MHz": 0.165}, "H12": {"Vzz_1e21_V_per_m2": 2.72, "asymmetry": 0.08, "isotope": "2H", "quadrupole_coupling_size_MHz": 0.188, "highest_NQR_line_MHz": 0.145}, "H13": {"Vzz_1e21_V_per_m2": 2.82, "asymmetry": 0.07, "isotope": "2H", "quadrupole_coupling_size_MHz": 0.195, "highest_NQR_line_MHz": 0.15}, "H14": {"Vzz_1e21_V_per_m2": 2.99, "asymmetry": 0.18, "isotope": "2H", "quadrupole_coupling_size_MHz": 0.207, "highest_NQR_line_MHz": 0.164}, "H15": {"Vzz_1e21_V_per_m2": 2.78, "asymmetry": 0.08, "isotope": "2H", "quadrupole_coupling_size_MHz": 0.192, "highest_NQR_line_MHz": 0.148}, "H16": {"Vzz_1e21_V_per_m2": 2.82, "asymmetry": 0.08, "isotope": "2H", "quadrupole_coupling_size_MHz": 0.195, "highest_NQR_line_MHz": 0.15}}}, "ground_state": {"method": "r²SCAN+rVV10", "program": "dft", "energy_above_hull_meV_per_atom": 180, "magnetic_order": "none"}, "notes_on_the_results": {"notes": ["By Löwdin's projections, N1's p orbital along the axis of Vzz holds 1.58 electrons, and the two across it 1.16 each on average; N5's p orbital along the axis of Vzz holds 1.44 electrons, and the two across it 1.09 each on average; N6's p orbital along the axis of Vzz holds 1.56 electrons, and the two across it 1.18 each on average. These counts move charge from anions to cations, so they compare only between sites with like neighbours, and to about 0.03 electron. In our tests such counts followed large changes of a gradient, but not always those of about 10%.", "Where the asymmetry is near 1, Vzz's sign and axis say little.", "The remaining notes are on the crystal's structure and ground state.", "Its volume ends 5% smaller than in the measured structure from which it began. The calculation leaves out thermal and zero-point expansion."]}, "run_times": {"this_property": ["r²SCAN+rVV10 single point with electric field gradients (77 atoms, 80 k-points): 66 s on 16 vCPUs (Intel Xeon).", "r²SCAN+rVV10 single point (77 atoms, 80 k-points): 2.0 min on 16 vCPUs (Intel Xeon).", "Together these used 50 vCPU-minutes."]}}